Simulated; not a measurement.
{"formula": "Ba6InSn2", "space_group": "Immm", "property": "Mössbauer parameters", "of": {"nucleus": "119Sn"}, "method": {"name": "r²SCAN", "program": "dft", "known_error": "In our tests its isomer shifts missed 27 measured ones by 0.12 mm/s on average, and its splittings were typically a quarter off, and too large for tin(II)."}, "notes": ["The parameters are for atoms at rest. Velocities are for the γ ray of 23.87 keV. The splitting has the sign of eQVzz, for the excited level's tabulated quadrupole moment Q of −132 mb (Stone, IAEA, INDC(NDS)-0833, 2021). A site's number counts its element's sites in the structure's order.", "The hyperfine field rests on the calculated magnetic order, leaves out its orbital and dipolar parts, and isn't given as a value. At Sb in Pd₂MnSb it was 15% too large (Phys. Rev. C 13, OSTI 7362589).", "The isomer shift is against CaSnO₃ or SnO₂, from the density at the nucleus by a straight line that is fitted to the measured shifts of 27 sites. How well it ranks similar crystals hasn't been tested.", "Spin–orbit coupling is left out, which can move the gradients at and beside In and Sn. In our tests it moved some heavy elements' by next to nothing, and Bi's in Bi₂Se₃ by over half.", "The gradients are those of the magnetic state, whose order, uneven filling of the orbitals or slight distortion can give a site a gradient or an asymmetry that the structure's symmetry forbids."], "caution": "The crystal's structure or ground state is in some doubt; see the notes after the results.", "values": {"sites": {"Sn1": {"isomer_shift_mm_per_s": 2.06, "quadrupole_splitting_mm_per_s": -2.09, "Vzz_1e21_V_per_m2": 25.2, "asymmetry": 0.05, "Vzz_axis": "along b (along its bonds to In and Sn)", "contact_hyperfine_field_T": null}, "Sn2": {"isomer_shift_mm_per_s": 1.98, "quadrupole_splitting_mm_per_s": -1.26, "Vzz_1e21_V_per_m2": 14.8, "asymmetry": 0.41, "Vzz_axis": "along c (towards a neighbouring Sn)", "contact_hyperfine_field_T": null}}, "mean_isomer_shift_mm_per_s": 2.02}, "structure": {"cell": {"a": 11.58, "b": 11.662, "c": 12.479}, "sites": [["Ba", "8l", 0, 0.1937, 0.2504], ["Ba", "8m", 0.3088, 0, 0.3347], ["Ba", "8n", 0.2753, 0.1746, 0], ["In", "2a", 0, 0, 0], ["In", "2c", 0.5, 0.5, 0], ["Sn", "4g", 0, 0.3369, 0], ["Sn", "4j", 0.5, 0, 0.1187]], "relaxed_in": "r²SCAN", "starting_structure": "a calculated one from the Alexandria database"}, "ground_state": {"method": "r²SCAN", "program": "dft", "energy_above_hull_meV_per_atom": 94, "magnetic_order": "ferromagnetic"}, "notes_on_the_results": {"notes": ["At Sn1, a coarser mesh of k-points changes the quadrupole splitting by 0.11 mm/s.", "At Sn1 the calculation gives a contact hyperfine field of +2.9 T, counted as positive along the crystal's net spin moment.", "At Sn2 the calculation gives a contact hyperfine field of +1.7 T, counted as positive along the crystal's net spin moment.", "By Löwdin's projections, Sn1's valence shell holds 1.41 s and 3.05 p electrons, of which the p orbital along the axis of Vzz holds 0.79 electrons, and the two across it 1.13 each on average; Sn2's valence shell holds 1.38 s and 3.12 p electrons, of which the p orbital along the axis of Vzz holds 0.85 electrons, and the two across it 1.13 each on average. These counts move charge from anions to cations, so they compare only between sites with like neighbours, and to about 0.03 electron. In our tests such counts followed large changes of a gradient, but not always those of about 10%. In a few test crystals an s electron was worth about +3.6 mm/s of shift, and a p electron −0.4.", "The remaining notes are on the crystal's structure and ground state.", "DFT often gives a metal weak moments that the real one lacks, so this one's may not be real."]}, "run_times": {"this_property": ["r²SCAN single point with electric field gradients, 2 runs (18 atoms, spin-polarised): 2.0 min (108 k-points) and 3.1 min (256 k-points) on 16 vCPUs (Intel Xeon).", "r²SCAN single point (18 atoms, 108 k-points, spin-polarised): 2.9 min on 16 vCPUs (Intel Xeon).", "Together these used 2.1 vCPU-hours."]}}